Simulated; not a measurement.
{"formula": "PbZnP2O7", "space_group": "P2_1/c", "property": "Bader charges", "method": {"name": "r²SCAN, with Bader's analysis of the density", "program": "our DFT code", "known_error": "In our tests on over 100 crystals, our DFT code's and VASP's mean charges of an element differed by 0.01 e in the median, and by about 0.3 e at most, in perchlorates, where our DFT code's match a calculation with all the electrons."}, "notes": ["Sites are numbered by element in the order of the structure's list, and are given only where an element's atoms differ by 0.05 e or more.", "A Bader charge is not an oxidation state: in a salt it's usually smaller, and in an alloy it also counts how the atoms share the space.", "Our own script averages the atoms' charges, and gives any maximum of the density on a bond between two like atoms of a non-metal or metalloid to those atoms.", "The values leave out spin–orbit coupling.", "The remaining notes are on the crystal's structure and ground state.", "The gap in r²SCAN is typically 20 to 30% too narrow, by our tests.", "With spin–orbit coupling a gap in r²SCAN is usually too narrow, so it needn't be nearer the real one than the gap without."], "caution": "The crystal's structure or ground state is in some doubt; see the notes after the results.", "values": {"mean_charges_e": {"Pb": 1.57, "Zn": 1.44, "P": 3.87, "O": -1.54}, "charges_of_unlike_sites_e": {"O1": -1.52, "O2": -1.53, "O3": -1.53, "O4": -1.53, "O5": -1.61, "O6": -1.52, "O7": -1.52}, "mean_basin_volumes_Å3": {"Pb": 20.9, "Zn": 10.0, "P": 2.8, "O": 15.0}}, "structure": {"cell": {"a": 5.331, "b": 8.298, "c": 13.917, "beta": 112.42}, "sites": [["Pb", "4e", -0.014, 0.1704, 0.2792], ["Zn", "4e", 0.2762, 0.1503, 0.6061], ["P", "4e", 0.3403, 0.6988, 0.0189], ["P", "4e", 0.415, 0.5363, 0.6639], ["O", "4e", 0.1114, 0.6864, 0.912], ["O", "4e", 0.1788, 0.562, 0.6976], ["O", "4e", 0.284, 0.5977, 0.1006], ["O", "4e", 0.3263, 0.1196, 0.7629], ["O", "4e", 0.334, 0.6151, 0.551], ["O", "4e", 0.3775, 0.1665, 0.48], ["O", "4e", 0.4764, 0.1397, 0.1528]], "relaxed_in": "r²SCAN", "starting_structure": "a measured one from the Crystallography Open Database"}, "ground_state": {"method": "r²SCAN", "program": "our DFT code", "energy_above_hull_meV_per_atom": 0, "magnetic_order": "none"}, "notes_on_the_results": {"notes": ["The remaining notes are on the crystal's structure and ground state.", "The ground state's band edges weren't searched for again with spin–orbit coupling, so its gap with that may be too wide."]}, "run_times": {"this_property": ["Our DFT code, r²SCAN single point with Bader charges (44 atoms, 72 k-points): 35 s on 16 vCPUs (AMD EPYC)."]}}